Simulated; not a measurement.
{"formula": "Tl2Cu2MnBr6", "space_group": "C2/m", "property": "electric field gradients and quadrupole couplings", "method": {"name": "r²SCAN+U+rVV10 (U = 1.7 eV on Mn)", "program": "dft", "known_error": "In our tests on 74 crystals, none a known magnet or with a U, 83 quadrupole couplings lay typically 10% from the measured ones, but small ones can be far off, and in four salts with nearly degenerate d orbitals Fe's Mössbauer splittings were mostly 1.6 to 3 times too large."}, "notes": ["The gradients are for atoms at rest. Vzz is the tensor's principal value of largest size. A coupling is the size of eQVzz/h, for the isotope's tabulated quadrupole moment Q (Stone, IAEA, INDC(NDS)-0833, 2021). A site's number counts its element's sites in the structure's order.", "Spin–orbit coupling is left out, which can move the gradients at and beside Tl. In our tests it moved some heavy elements' by next to nothing, and Bi's in Bi₂Se₃ by over half.", "We haven't compared a gradient at Tl with measurement, so the known error doesn't cover it.", "The gradients are those of the magnetic state, whose order, uneven filling of the orbitals or slight distortion can give a site a gradient or an asymmetry that the structure's symmetry forbids. Where it makes a site's atoms differ, the largest is given. An NQR line leaves out the hyperfine field of that order, which would split it.", "The remaining notes are on the crystal's structure and ground state.", "r²SCAN binds monovalent Cu in halides too weakly against divalent Cu and the metal, by 0.3 to 0.5 eV for each Cu atom in our tests against measurement. So it makes the real CuCl, CuBr and CuI unstable, and halides with less Cu too stable.", "In our tests on five chlorides and bromides, the gap in r²SCAN with a U was up to 1.5 eV too narrow.", "r²SCAN+U+rVV10 can choose the wrong magnetic order, or give one to a crystal that really has none."], "values": {"sites": {"Tl": {"Vzz_1e21_V_per_m2": -3.83, "asymmetry": 0.37}, "Cu": {"Vzz_1e21_V_per_m2": 11.1, "asymmetry": 0.03, "Vzz_axis": "at 82° to its shortest bond (to Br)", "isotope": "63Cu", "quadrupole_coupling_size_MHz": 58.9, "highest_NQR_line_MHz": 29.5}, "Mn": {"Vzz_1e21_V_per_m2": 2.17, "asymmetry": 0.22, "isotope": "55Mn", "quadrupole_coupling_size_MHz": 17.3, "highest_NQR_line_MHz": 5.16}, "Br1": {"Vzz_1e21_V_per_m2": 24.5, "asymmetry": 0.04, "isotope": "79Br", "quadrupole_coupling_size_MHz": 183, "highest_NQR_line_MHz": 91.5}, "Br2": {"Vzz_1e21_V_per_m2": 17.3, "asymmetry": 0.62, "isotope": "79Br", "quadrupole_coupling_size_MHz": 129, "highest_NQR_line_MHz": 68.7}}}, "structure": {"cell": {"a": 13.457, "b": 7.437, "c": 7.445, "beta": 124.56}, "sites": [["Tl", "4i", 0.2554, 0, 0.7336], ["Cu", "4i", 0.4401, 0, 0.2815], ["Mn", "2a", 0, 0, 0], ["Br", "4i", 0.238, 0, 0.1657], ["Br", "8j", 0.0498, 0.2435, 0.3013]], "relaxed_in": "r²SCAN+U+rVV10 (U = 1.7 eV on Mn)", "starting_structure": "a calculated one from the Alexandria database"}, "ground_state": {"method": "r²SCAN+U+rVV10", "program": "dft", "energy_above_hull_meV_per_atom": 69, "magnetic_order": "antiferromagnetic"}, "notes_on_the_results": {"notes": ["By Löwdin's projections, Cu's d orbitals hold 9.86 electrons, and dxy + dx²−y² − (dxz + dyz)/2 − dz² is +0.04, with z along the axis of Vzz. These counts move charge from anions to cations, so they compare only between sites with like neighbours, and to about 0.03 electron. A positive imbalance makes Vzz more positive, but uneven p orbitals, which aren't counted, often outweigh it."]}, "run_times": {"this_property": ["r²SCAN+U+rVV10 single point with electric field gradients (22 atoms, 64 k-points, spin-polarised): 63 s on 16 vCPUs (Intel Xeon).", "r²SCAN+U+rVV10 single point (22 atoms, 64 k-points, spin-polarised): 2.5 min on 16 vCPUs (Intel Xeon).", "Together these used 57 vCPU-minutes."]}}